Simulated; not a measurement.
{"formula": "Cs2LiGdBr6", "space_group": "Fm-3m", "property": "effective masses", "method": {"name": "r²SCAN+rVV10 without spin–orbit coupling or phonons, as the bare bands' conductivity masses, averaged over each edge's carriers at 300 K", "program": "The DFT code and BoltzTraP2 26.3.1"}, "notes": ["The distance to the next band is the least at one k-point, among the states within 0.1 eV of the edge.", "A density-of-states mass is that of one band with both spins which would hold as many carriers.", "Spin–orbit coupling on its heavy atoms can change the masses markedly.", "Spin–orbit coupling splits a degenerate valence top, and in our tests on nine cubic crystals made the holes' density-of-states mass 1.8 times lighter.", "The moments are held in their order, which a real crystal may have lost at 300 K. Another order, even of nearly the same energy, can halve or double a heavy mass.", "Values are capped at 50 mₑ. A heavier mass is only rough, and the interpolation's noise can make it far too light.", "The remaining notes are on the crystal's structure and ground state.", "The gap of a halide in r²SCAN+rVV10 is typically 25 to 35% too narrow, by our tests.", "r²SCAN+rVV10 can choose the wrong magnetic order, or give one to a crystal that really has none."], "caution": "Some of these results are doubtful; see the notes after them.", "values": {"electron_mass_mₑ": "over 50", "electron_density_of_states_mass_mₑ": 28, "effective_density_of_conduction_states_at_300_K_per_cm3": 3.6e+21, "conduction_bottom_at": "Γ", "distance_to_the_next_conduction_band_of_its_spin_eV": 0.05, "distance_to_the_conduction_bottom_of_the_other_spin_eV": 0.9, "hole_mass_mₑ": 1.7, "hole_density_of_states_mass_mₑ": 6.1, "effective_density_of_valence_states_at_300_K_per_cm3": 3.8e+20, "valence_top_at": "Γ", "distance_to_the_next_valence_band_of_its_spin_eV": 0.0, "distance_to_the_valence_top_of_the_other_spin_eV": 0.0}, "structure": {"cell": {"a": 11.004}, "sites": [["Cs", "8c", 0.25, 0.25, 0.25], ["Li", "4a", 0, 0, 0], ["Gd", "4b", 0.5, 0.5, 0.5], ["Br", "24e", 0.2457, 0, 0]], "relaxed_in": "r²SCAN+rVV10", "starting_structure": "a calculated one from the Open Quantum Materials Database"}, "ground_state": {"method": "r²SCAN+rVV10", "program": "dft", "energy_above_hull_meV_per_atom": 0, "magnetic_order": "ferromagnetic", "kind_of_order_is_decided_in_this_method": false}, "notes_on_the_results": {"notes": ["Electrons, whose edge lies at Γ: 960 mₑ in all directions. Their density-of-states mass, that of one band with both spins which would hold as many carriers as all their valleys do, is 27.6 mₑ. At the edge's own wavevector, the next band of its spin lies 0.07 eV higher. Among the states within 0.1 eV of the edge, that vertical distance falls to about 0.05 eV. The other spin's edge lies about 0.90 eV higher.", "Three bands of one spin meet at the valence top, to within 5 meV.", "HSE06 puts the conduction bottom in the other spin, so the electrons' masses may differ from these.", "The conduction bottom is probably gadolinium's empty 4f level, as it chiefly was in 161 of the 162 similar crystals with such heavy electrons whose edges we analysed. The electrons' masses then depend strongly on where that level falls, and in one repeat a second code's was nearly three times as heavy.", "The remaining notes are on the crystal's structure and ground state.", "The magnetic order is undecided, since the lowest states are too close to rank with confidence. The spins lie 7.8 Å or more apart and hardly couple, so they would be paramagnetic at all but the lowest temperatures."], "on_the_method": {"known_error": "We have no test on magnets or on bands as narrow as its electrons', whose masses depend strongly on the functional, and whose real carriers often hop as small polarons."}}, "run_times": {"this_property": ["r²SCAN+rVV10 single point with band energies, 6 runs (10 atoms, 128 k-points, spin-polarised): from 8 s (bands at 17 k-points) to 67 s (bands at 320 k-points) on 16 vCPUs (Intel Xeon), summing to 3.1 min.", "BoltzTraP2, band interpolation and Boltzmann transport (10 atoms, 19 bands, 251 irreducible k-points): 20 s on 4 vCPUs (AMD EPYC).", "Together these used 50 vCPU-minutes."]}}